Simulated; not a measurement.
{"formula": "Sc4MgGa5", "space_group": "P4/mmm", "property": "vacancy", "of": {"defect": "Mg vacancy", "charge": 0}, "method": {"name": "r²SCAN supercell, relaxed in a fixed cell", "program": "dft", "known_error": "In 25 pure metals the vacancy's energy was 0.3 eV from the measured one on average and up to 1.1 eV off; no alloy or metallic compound was checked, and of magnetic compounds only two oxides, whose O vacancies were 0.3 and 0.9 eV too high."}, "notes": ["It is in a supercell of 80 atoms that repeats every 9.4 Å.", "In the compound the chemical potential of Mg is at most its element's, and wherever it is lower, the vacancy costs less by as much."], "values": {"formation_energy_with_its_atom_put_in_its_element_eV": 0.26, "the_same_with_no_atom_moved_eV": 0.73, "element_as": "hcp Mg (space group P6_3/mmc)", "change_of_net_moment_muB": 0.0}, "structure": {"cell": {"a": 3.339, "c": 16.697}, "sites": [["Sc", "2g", 0, 0, 0.1961], ["Sc", "2g", 0, 0, 0.3996], ["Mg", "1a", 0, 0, 0], ["Ga", "1d", 0.5, 0.5, 0.5], ["Ga", "2h", 0.5, 0.5, 0.0955], ["Ga", "2h", 0.5, 0.5, 0.2998]], "relaxed_in": "r²SCAN", "starting_structure": "a calculated one from the Alexandria database"}, "ground_state": {"method": "r²SCAN", "program": "dft", "energy_above_hull_meV_per_atom": 96, "magnetic_order": "none"}, "notes_on_the_results": {"notes": ["Relaxing moves the nearest atoms: 8 Ga by 0.33 Å inwards; 2 Sc by 0.10 Å outwards; 4 Mg by 0.10 Å outwards. The distances that shorten by 0.4 Å or more, to under 3.6 Å, are 4 Ga–Ga from 3.19 to 2.79 Å.", "A learned potential (PET-OMat) gave DFT its first guess, and found no other low minimum by pushing the atoms around this vacancy. From the undistorted crystal, DFT reached the same energy."]}, "run_times": {"this_property": ["The learned potential PET-OMat, relaxations of a supercell with a vacancy (79 atoms, 1 defect position): 39 s on 16 vCPUs (AMD EPYC).", "r²SCAN relaxation in a fixed cell, 3 runs (18 k-points): from 25 s (80 atoms, 4 steps) to 46 s (79 atoms, 5 steps) on 16 vCPUs, summing to 1.8 min.", "r²SCAN single point, 6 runs (79 atoms): from 19 s (18 k-points) to 1.9 min (18 k-points, spin-polarised) on 16 vCPUs, summing to 7.3 min.", "r²SCAN single point, 2 runs (10 atoms): 6 s (144 k-points) and 14 s (800 k-points) on 4 vCPUs (AMD EPYC).", "Together these used 2.6 vCPU-hours.", "Its runs, timed or not, include those on the perfect crystal, but not any shared ones behind its element's energy."]}}